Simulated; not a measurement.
{"formula": "C7H16N2O4", "space_group": "P2_1", "property": "band gap", "method": {"name": "HSE06, without phonons or spin–orbit coupling, but for the values that name the coupling", "program": "dft", "known_error": "In our tests on crystals of molecules or rare-gas atoms, HSE06's gap was 2 to 4.6 eV narrower than our G₀W₀'s and 3.8 narrower than one measured band gap, though 0.3 above one edge of absorption."}, "caution": "The crystal's structure or ground state is in some doubt; see the notes after the results.", "structure": {"cell": {"a": 7.747, "b": 7.098, "c": 8.747, "beta": 110.85}, "sites": [["C", "2a", 0.0099, 0, 0.2274], ["C", "2a", 0.1418, 0.7336, 0.4121], ["C", "2a", 0.1334, 0.0909, 0.1433], ["C", "2a", 0.1642, 0.5229, 0.4233], ["C", "2a", 0.1947, 0.5324, 0.8774], ["C", "2a", 0.3377, 0.0771, 0.2434], ["C", "2a", 0.4875, 0.083, 0.7222], ["H", "2a", -0.0036, 0.7075, 0.1689], ["H", "2a", 0.0367, 0.0723, 0.3441], ["H", "2a", 0.0483, 0.4619, 0.4499], ["H", "2a", 0.0946, 0.2393, 0.1249], ["H", "2a", 0.1642, 0.4616, 0.3091], ["H", "2a", 0.1485, 0.8928, -0.0178], ["H", "2a", 0.2915, 0.4891, 0.5239], ["H", "2a", 0.2944, 0.9292, 0.7834], ["H", "2a", 0.3984, 0.176, 0.6283], ["H", "2a", 0.3336, 0.1474, 0.8664], ["H", "2a", 0.3684, 0.1475, 0.3612], ["H", "2a", 0.3815, 0.9309, 0.2675], ["H", "2a", 0.419, 0.1436, 0.1788], ["H", "2a", 0.3844, 0.6532, 0.2069], ["H", "2a", 0.5141, -0.0434, 0.6646], ["H", "2a", 0.4901, 0.9729, 0.9414], ["O", "2a", 0.0898, 0.0158, 0.9828], ["O", "2a", 0.2006, 0.8346, 0.5351], ["O", "2a", 0.242, 0.6979, 0.9245], ["O", "2a", 0.3032, 0.3935, 0.9106], ["N", "2a", 0.0511, 0.8024, 0.2613], ["N", "2a", 0.3926, 0.0297, 0.8352]], "relaxed_in": "r²SCAN+rVV10", "starting_structure": "a measured one from the Crystallography Open Database"}, "values": {"band_gap_eV": 6.4, "gap_type": "direct", "valence_top_at": "Γ", "conduction_bottom_at": "Γ", "least_direct_gap_eV": 6.4, "band_gap_with_spin_orbit_eV": 6.4}, "ground_state": {"method": "r²SCAN+rVV10", "program": "dft", "energy_above_hull_meV_per_atom": 100, "band_gap_eV": 5.24, "magnetic_order": "none"}, "notes_on_the_results": {"notes": ["Spin–orbit coupling doesn't change the gap in r²SCAN on this structure, and so is taken not to change HSE06's.", "The remaining notes are on the crystal's structure and ground state.", "The crystal's relaxation moved far from the starting structure.", "Its volume ends 8% smaller than in the measured structure from which it began. The calculation leaves out thermal and zero-point expansion."]}, "run_times": {"this_property": ["HSE06 single point with band energies (58 atoms, 18 k-points, bands at 7 k-points): 47 s on 16 vCPUs (AMD EPYC).", "r²SCAN single point, 2 runs (58 atoms): 10 s (24 k-points) and 20 s (90 k-points) on 16 vCPUs (AMD EPYC).", "r²SCAN single point with band energies, 2 runs (58 atoms, 24 k-points): 13 s (bands at 15 k-points) and 27 s (bands at 75 k-points) on 16 vCPUs (AMD EPYC).", "r²SCAN+SOC single point with band energies (58 atoms, 24 k-points, with a search for the band edges over many further k-points): 1.7 min on 16 vCPUs (AMD EPYC).", "Together these used 59 vCPU-minutes.", "Of these, the runs added for a study of the band edges with spin–orbit coupling (methods run: r²SCAN, r²SCAN+SOC) used 46 vCPU-minutes.", "A calculation may also rest on runs that weren't added for it."]}}